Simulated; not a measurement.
{"formula": "LaCo2P2", "space_group": "I4/mmm", "property": "relaxed structure and formation energy", "method": {"name": "r²SCAN", "program": "dft", "known_error": "On magnetic metals in our tests, it missed measured formation enthalpies by 0.08 eV per atom and volumes by 2% on average. Its competing phases and elements may have used any of our builds. Put on one zero, their energies agreed within 0.13 meV per atom in nine of ten, but about one magnetic run in fifty ended in another state."}, "notes": ["A learned potential took the relaxation's first steps, and DFT finished it. No distortion of lower symmetry was looked for, except any that an order of spins or orbitals brings, so the crystal may be unstable against one.", "The hull is built from a list of measured and predicted phases of these elements, in the same method. Most of those were relaxed by a learned potential and then loosely by DFT, which in a few left the potential's cell as it was.", "In our tests the cohesive energies of 22 transition metals missed by 0.4 eV per atom on average, and a compound carries its elements' errors in proportion.", "The states at the Fermi level are averaged over about 0.1 eV.", "The formation energy is relative to double hcp La, ferromagnetic fcc Co (lower in r²SCAN than its usual form) and black P (measured enthalpies usually start from red P or else from white P, which lies higher).", "r²SCAN puts the magnetic metals Cr, Fe and Co too low in energy beside many of their compounds, so one that has been made can seem unstable, most of all where that element is among its competing phases. In our tests, the formation energies of CoSb, Co₂P, Zr₂Co, HfCo₂, FeGe, FeSi and Cr₃Si lay about 0.1 to 0.2 eV per atom above measured ones, but those of Pt's alloys with Cr or Fe (CrPt₃, FePt, FePt₃ and Fe₃Pt) lay about as far below.", "r²SCAN can give a metal moments that are too large, or that the real one lacks, and can choose the wrong order."], "caution": "Some of these results are doubtful; see the notes after them.", "values": {"formation_energy_eV_per_atom": -1.01, "energy_above_hull_meV_per_atom": 0, "cohesive_energy_eV_per_atom": 5.04, "band_gap_eV": 0.0, "states_at_fermi_level_per_eV_per_atom": 0.49, "unenhanced_sommerfeld_coefficient_mJ_per_K2_per_mol_of_atoms": 1.14, "density_g_per_cm3": 6.64, "volume_Å3_per_atom": 15.95, "magnetic_order": "antiferromagnetic", "kind_of_order_is_decided_in_this_method": false, "net_moment_μB_per_formula_unit": 0.0, "dimensions_of_bonding": 3, "is_polar": false, "nearest_neighbours_Å": {"Co–P": 2.2, "La–P": 3.16}, "neighbours": {"La": "8 P at 3.16 Å, 8 Co at 3.35 Å and 4 La at 3.81 Å [LaP₈ cube; 2 more P at 3.86 Å]", "Co": "4 P at 2.20 Å, 4 Co at 2.69 Å and 4 La at 3.35 Å [CoP₄ tetrahedron, angles 105 to 120°]", "P": "4 Co at 2.20 Å and 4 La at 3.16 Å"}, "lowest_mixture_of_other_formulas": [{"formula": "Co2P", "space_group": "Fm-3m", "share_of_atoms": 0.6, "formation_energy_eV_per_atom": -0.455, "structure_is_by_analogy": true}, {"formula": "LaP", "space_group": "Fm-3m", "share_of_atoms": 0.4, "formation_energy_eV_per_atom": -1.823, "structure_is_from": "the Materials Project"}], "energy_above_that_mixture_meV_per_atom": -8}, "measured": ["The measured magnetic order is ferromagnetic, at 5 K, by muon spin rotation, on a powder (Forslund et al., arXiv:2107.02560, 2021).", "The measured net moment is 0.92 μB per formula unit, at 2 K, from Arrott plots of the magnetisation, on a single crystal (Imai et al., Physical Review B, 2015).", "The measured ordered moment of its Co atoms is 0.44 μB, by neutron diffraction, on a polycrystal (quoted by Forslund et al., arXiv:2107.02560, 2021).", "The measured Curie temperature is 133 K, from magnetisation isotherms, on a single crystal (Imai et al., Physical Review B, 2015).", "The measured direction of the moments is along a, by magnetisation measurements, on a single crystal (quoted by Forslund et al., arXiv:2107.02560, 2021).", "A real order can be non-collinear, or repeat over a longer distance than any of the few arrangements that are calculated.", "A measured moment includes the orbital part, which a calculation without spin–orbit coupling leaves out.", "An ordered moment that is measured by neutrons includes the orbital part, and in an antiferromagnet is lowered by zero-point fluctuations of the spins, while a calculated one is the spin within a sphere.", "Measured: Sommerfeld coefficient 3.8 mJ/(K²·mol of atoms) (single crystal, C/T vs T^2 plot).", "Measured: band gap 0 eV (a metal, no gap).", "Measured: net moment 0.184 μB/atom (at 2 K, from Arrott plots of the magnetisation, on a single crystal).", "Measured: saturation moment per atom 0.16 μB."], "structure": {"cell": {"a": 3.806, "c": 11.009}, "sites": [["La", "2a", 0, 0, 0], ["Co", "4d", 0, 0.5, 0.25], ["P", "4e", 0, 0, 0.3503]], "relaxed_in": "r²SCAN", "before_relaxation": {"source": "a calculated one from the Materials Project", "space_group": "I4/mmm", "cell": {"a": 3.8, "c": 11.014}, "sites": [["La", "2a", 0, 0, 0], ["Co", "4d", 0, 0.5, 0.25], ["P", "4e", 0, 0, 0.3503]]}}, "notes_on_the_results": {"notes": ["Through its 8 P, La shares faces with 4 La, edges with 4 La and 8 Co, and corners with 16 Co. Through its 4 P, Co shares edges with 4 La and 4 Co, and corners with 8 La and 4 Co (Co–P–Co 120°).", "The Co₂P in the mixture lies 50 meV per atom below a measured form, which is in space group Pnma (COD 9009202).", "Learned potentials relaxed some other structures of this formula and put them higher, and DFT didn't calculate them, so one may still be lower. The nearest is in space group P4/nmm, and is estimated to lie about 55 meV per atom higher.", "The relaxed crystal is itself among the listed phases, one from the Materials Project, and the Materials Project or the COD lists a sample in its space group.", "The magnetic order is undecided, since the lowest states are too close to rank with confidence."]}, "run_times": {"relaxation_and_ground_state": ["r²SCAN single point, 9 runs: from 6 s (5 atoms, 147 k-points, spin-polarised) to 14 s (10 atoms, 288 k-points, spin-polarised, light settings) on 4 vCPUs (AMD EPYC), summing to 93 s.", "r²SCAN single point, 7 runs (spin-polarised): from 7 s (10 atoms, 288 k-points, light settings) to 13 s (10 atoms, 600 k-points) on 16 vCPUs (AMD EPYC), summing to 69 s.", "r²SCAN relaxation (5 atoms, 512 k-points, spin-polarised, 6 steps): 17 s on 4 vCPUs (AMD EPYC).", "r²SCAN relaxation, 2 runs (10 atoms, spin-polarised): 14 s (256 k-points, 6 steps) and 18 s (600 k-points, 4 steps) on 16 vCPUs (AMD EPYC).", "r²SCAN single point (5 atoms, 576 k-points, spin-polarised, light settings): 20 s on 4 vCPUs (AMD EPYC).", "r²SCAN single point with band energies (10 atoms, 600 k-points, bands at 149 k-points, spin-polarised): 14 s on 16 vCPUs (AMD EPYC).", "Together these used 39 vCPU-minutes."]}}